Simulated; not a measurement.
{"formula": "Y2OsB6", "space_group": "Pbam", "property": "electric field gradients and quadrupole couplings", "method": {"name": "r²SCAN", "program": "dft", "known_error": "These runs use's own PAW data, which differ from the ground state's."}, "notes": ["The gradients are for atoms at rest. Vzz is the tensor's principal value of largest size. A coupling is the size of eQVzz/h, for the isotope's tabulated quadrupole moment Q (Stone, IAEA, INDC(NDS)-0833, 2021). A site's number counts its element's sites in the structure's order.", "Spin–orbit coupling is left out, which can move the gradients at and beside Os. In our tests it moved some heavy elements' by next to nothing, and Bi's in Bi₂Se₃ by over half.", "We haven't compared a gradient at Os with measurement, so the known error doesn't cover it."], "caution": "Some of these results are doubtful; see the notes after them.", "structure": {"cell": {"a": 9.157, "b": 11.527, "c": 3.656}, "sites": [["Y", "4g", 0.0558, 0.1264, 0], ["Y", "4g", 0.1776, 0.4137, 0], ["Os", "4g", 0.1375, 0.6785, 0], ["B", "4h", 0.0161, 0.2868, 0.5], ["B", "4h", 0.0537, 0.5675, 0.5], ["B", "4h", 0.112, 0.9689, 0.5], ["B", "4h", 0.1323, 0.8139, 0.5], ["B", "4h", 0.2097, 0.2326, 0.5], ["B", "4h", 0.2469, 0.58, 0.5]], "relaxed_in": "r²SCAN", "starting_structure": "a calculated one from the Materials Project"}, "values": {"sites": {"Y1": {"Vzz_1e21_V_per_m2": -2.25, "asymmetry": 0.51}, "Y2": {"Vzz_1e21_V_per_m2": -3.42, "asymmetry": 0.36}, "Os": {"Vzz_1e21_V_per_m2": 5.56, "asymmetry": 0.88, "Vzz_axis": "at 80° to its shortest bond (to B)", "isotope": "189Os", "quadrupole_coupling_size_MHz": 116, "highest_NQR_line_MHz": 64.8}, "B1": {"Vzz_1e21_V_per_m2": 0.46, "asymmetry": 0.23, "isotope": "11B", "quadrupole_coupling_size_MHz": 0.447, "highest_NQR_line_MHz": 0.225}, "B2": {"Vzz_1e21_V_per_m2": 0.72, "asymmetry": 0.49, "isotope": "11B", "quadrupole_coupling_size_MHz": 0.711, "highest_NQR_line_MHz": 0.37}, "B3": {"Vzz_1e21_V_per_m2": 0.98, "asymmetry": 0.07, "isotope": "11B", "quadrupole_coupling_size_MHz": 0.961, "highest_NQR_line_MHz": 0.481}, "B4": {"Vzz_1e21_V_per_m2": 1.02, "asymmetry": 0.47, "isotope": "11B", "quadrupole_coupling_size_MHz": 1.0, "highest_NQR_line_MHz": 0.52}, "B5": {"Vzz_1e21_V_per_m2": 0.74, "asymmetry": 0.89, "isotope": "11B", "quadrupole_coupling_size_MHz": 0.726, "highest_NQR_line_MHz": 0.408}, "B6": {"Vzz_1e21_V_per_m2": 0.69, "asymmetry": 0.28, "isotope": "11B", "quadrupole_coupling_size_MHz": 0.682, "highest_NQR_line_MHz": 0.345}}}, "ground_state": {"method": "r²SCAN", "program": "dft", "energy_above_hull_meV_per_atom": 0, "magnetic_order": "none"}, "notes_on_the_results": {"notes": ["By Löwdin's projections in the DFT code, Os's d orbitals hold 6.76 electrons, and dxy + dx²−y² − (dxz + dyz)/2 − dz² is −0.12, with z along the axis of Vzz. These counts move charge from anions to cations, so they compare only between sites with like neighbours, and to about 0.03 electron. A positive imbalance makes Vzz more positive, but uneven p orbitals, which aren't counted, often outweigh it.", "At Y1, Y2, B1, B2, B3, B4, B5 and B6, a coarser mesh of k-points may change the gradient by up to a quarter, or by 0.04 × 10²¹ V/m² where it is small.", "Where the asymmetry is near 1, Vzz's sign and axis say little."]}, "run_times": {"this_property": ["r²SCAN single point with electric field gradients (36 atoms, 240 k-points): 60 s on 4 vCPUs (Intel Xeon).", "r²SCAN single point with electric field gradients on a coarser k-mesh as a check (36 atoms, 144 k-points): 60 s on 4 vCPUs (Intel Xeon).", "r²SCAN single point (36 atoms, 240 k-points): 19 s on 16 vCPUs (AMD EPYC).", "Together these used 13 vCPU-minutes."]}}